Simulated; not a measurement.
{"formula": "FeF2", "space_group": "P4_2/mnm", "property": "relaxed structure and ground state", "method": {"name": "PBE", "program": "VASP 6.6.1", "in_general": "The crystal is relaxed with density functional theory in VASP, a plane-wave PAW code, using PBE, a GGA functional, with spin. DFT starts from a learned potential's guess (PET-MAD or PET-OMat) where that lies near the starting structure, and from the starting structure too where the guess goes far. A few collinear magnetic orders are tried wherever a moment survives, and the relaxation keeps the starting symmetry unless such an order lowers it. All this is at 0 K, for perfectly ordered crystals, without zero-point energy, spin–orbit coupling, a Hubbard U or long-range dispersion forces. VASP gives the energies, forces and stresses, and our own optimiser moves the atoms and the cell, with the stress corrected for the finite cutoff."}, "structure": {"cell": {"a": 4.731, "c": 3.351}, "sites": [["Fe", "2a", 0, 0, 0], ["F", "4f", 0.2991, 0.2991, 0]], "relaxed_in": "PBE", "starting_structure": "a measured one from the Crystallography Open Database", "before_relaxation": {"space_group": "P4_2/mnm", "cell": {"a": 4.695, "c": 3.31}, "sites": [["Fe", "2a", 0, 0, 0], ["F", "4f", 0.301, 0.301, 0]]}}, "values": {"volume_Å3_per_atom": 12.5, "density_g_per_cm3": 4.16, "formation_energy_eV_per_atom": -1.908, "band_gap_eV": 0.44, "least_direct_gap_eV": 0.44, "magnetic_order": "antiferromagnetic", "net_spin_moment_μB_per_formula_unit": 0.0, "largest_atomic_spin_moment_μB": 3.32}, "measured": ["Measured at an unlisted temperature: a = 4.695 Å and c = 3.310 Å (Baur and Khan, Acta Crystallographica B, 1971; COD 9007536). The relaxed volume is 2.8% larger. In the measured cell, the relaxed fractional coordinates put every atom within 0.02 Å of its measured place."], "notes_on_the_results": {"notes": ["Relaxed FeF₂: space group P4_2/mnm, 6 atoms in the primitive cell, 12.50 Å³ per atom, 4.16 g/cm³", "Neighbours: Fe has 6 F (2 at 2.00 and 4 at 2.15 Å) [FeF₆ octahedron, angles 77 to 103°]. F has 3 Fe (1 at 2.00 and 2 at 2.15 Å). The shortest Fe–Fe distance is 3.35 Å.", "Formation energy: −1.908 eV per atom, from ferromagnetic bcc Fe (space group Im-3m) and F₂ molecules.", "Magnetism: antiferromagnetic, with no net moment. Spins are parallel out to 3.35 Å, and opposed in all of the Fe–Fe pairs at 3.74 Å and in none at 4.73 Å. The spins form alternating (100) layers, 2.4 Å apart. The moments within atomic spheres, whose radii are about 0.4 of each atom's shortest bond and so grow with it, are Fe ±3.32 μB.", "This is the lowest state found from nine collinear starts. On the structure relaxed from parallel spins, rougher runs with fewer k-points give the states these energies in meV per Fe, by the share of Fe–Fe pairs that are opposed: this order (none at 3.37 Å, all at 3.75 Å and none at 4.73 Å), −48; none at 3.37 Å, half at 3.75 Å and half at 4.73 Å, −25; none at 3.37 Å, half at 3.75 Å and all at 4.73 Å, −24; all at 3.37 Å, half at 3.75 Å and all at 4.73 Å, −22; parallel, 0. With each relaxed and with the full k-points, this state lies 49 meV per Fe below parallel spins. The list leaves out further states, from −22 up.", "Band gap (PBE): 0.44 eV, direct, at A."]}, "run_times": {"this_calculation": ["VASP, PBE single point, 13 runs: from 14 s (6 atoms, 175 k-points, light settings) to 2.6 min (12 atoms, 64 k-points, spin-polarised, light settings) on 16 vCPUs, summing to 9.9 min.", "VASP, PBE single point (24 atoms, 32 k-points, spin-polarised, light settings): 3.4 min on 32 vCPUs (Intel Xeon).", "The learned potential PET-OMat, finite-difference Hessian to precondition DFT's relaxation, 2 runs (6 atoms): 9 to 10 s each on 4 vCPUs (AMD EPYC).", "VASP, PBE relaxation, 2 runs (6 atoms, 175 k-points, spin-polarised): 37 s (2 steps) and 65 s (3 steps) on 16 vCPUs (Intel Xeon).", "VASP, PBE single point with band energies (6 atoms, 250 k-points, bands at 294 k-points, spin-polarised): 86 s on 16 vCPUs (Intel Xeon).", "Together these used 5.3 vCPU-hours."]}}